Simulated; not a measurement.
{"formula": "Li2ScO2F", "space_group": "Pmmn", "property": "Bader charges", "method": {"name": "r²SCAN, with Bader's analysis of the density", "program": "our DFT code", "known_error": "In our tests on over 100 crystals, our DFT code's and VASP's mean charges of an element differed by 0.01 e in the median, and by about 0.3 e at most, in perchlorates, where our DFT code's match a calculation with all the electrons."}, "notes": ["A Bader charge is not an oxidation state: in a salt it's usually smaller, and in an alloy it also counts how the atoms share the space.", "Our own script averages the atoms' charges, and gives any maximum of the density on a bond between two like atoms of a non-metal or metalloid to those atoms.", "The remaining notes are on the crystal's structure and ground state.", "The gap in r²SCAN is typically 20 to 30% too narrow, by our tests."], "values": {"mean_charges_e": {"Li": 0.91, "Sc": 2.04, "O": -1.46, "F": -0.93}, "mean_basin_volumes_Å3": {"Li": 3.0, "Sc": 8.1, "O": 14.3, "F": 14.6}}, "structure": {"origin_choice": 2, "cell": {"a": 3.065, "b": 4.119, "c": 9.089}, "sites": [["Li", "2a", 0.25, 0.25, 0.0814], ["Li", "2a", 0.25, 0.25, 0.7831], ["Sc", "2a", 0.25, 0.25, 0.3951], ["O", "2b", 0.25, 0.75, 0.433], ["O", "2b", 0.25, 0.75, 0.7532], ["F", "2b", 0.25, 0.75, 0.0778]], "relaxed_in": "r²SCAN", "starting_structure": "a calculated one, made by putting other elements into a structure from the Materials Project or the Crystallography Open Database and relaxing it with the learned potential PET-OMat"}, "ground_state": {"method": "r²SCAN", "program": "our DFT code", "energy_above_hull_meV_per_atom": 35, "magnetic_order": "none"}, "run_times": {"this_property": ["Our DFT code, r²SCAN single point with Bader charges (12 atoms, 324 k-points): 18 s on 4 vCPUs (Intel Xeon)."]}}